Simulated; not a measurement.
{"formula": "W3Te2Se4", "space_group": "P-6m2", "property": "point defect", "of": {"defect": "Cr on W's site", "site": ["W", "1a", 0, 0, 0]}, "method": {"name": "r²SCAN+rVV10 supercell at one k-point, searched from several starting structures in PBEsol, corrected for its size, and set against HSE06's band edges", "program": "VASP 6.6.1, with our DFT code for the band edges and the permittivity, and pydefect 0.10.1 for the correction", "known_error": "Twenty-nine levels of Ti to Cu, nearly all in tetrahedral semiconductors, were 0.2 eV from measured ones on average, but both in gaps of over 3.5 eV were 0.8 too high; formation energies were 0.5 eV off for Schottky and Frenkel pairs, nearly all in halides, and a like calculation of neutral oxygen vacancies was 0.8 eV off."}, "notes": ["Charges from +2 to −2 were calculated, in a supercell of 81 atoms whose images lie 10.1 Å apart. There, at one mean-value k-point, away from Γ, VASP relaxed 25 defect structures with PBEsol, and then, with r²SCAN+rVV10, the best at each charge that the defect held. A relaxation stops, often at its first step in the second functional, once it is predicted to gain under 4 meV more in the first or 8 meV in the second, and that gain is counted. One that runs out of steps may have up to 50 meV left. The size correction (after Kumagai and Oba) uses a static permittivity of 6.0 to 16.1 by axis. Of two sites it is on the one that is lowest at a charge of +2, by 0.32 eV in PBEsol. Its other charges were started only there, and on another site its levels may differ.", "The remaining notes are on the crystal's structure and ground state.", "Without spin–orbit coupling, a narrow gap in r²SCAN+rVV10 of a compound of Sb, Te, Hg or Tl can be too wide as well as too narrow.", "With spin–orbit coupling a gap in r²SCAN+rVV10 is usually too narrow, so it needn't be nearer the real one than the gap without."], "caution": "Some of these results are doubtful; see the notes after them.", "structure": {"cell": {"a": 3.373, "c": 20.91}, "sites": [["W", "1a", 0, 0, 0], ["W", "2h", "1/3", "2/3", 0.3295], ["Te", "2h", "1/3", "2/3", 0.0893], ["Se", "2g", 0, 0, 0.251], ["Se", "2g", 0, 0, 0.4079]], "relaxed_in": "r²SCAN+rVV10", "starting_structure": "a calculated one from the Alexandria database"}, "values": {"host_band_gap_eV": 1.09, "stable_charges": [1, 0, -1], "further_charges_may_be_stable": true, "transition_levels": [{"charges": "+1/0", "above_valence_band_eV": 0.23, "below_conduction_band_eV": 0.86}, {"charges": "0/-1", "above_valence_band_eV": 0.87, "below_conduction_band_eV": 0.22}], "formation_energy_with_fermi_level_at_valence_band_top_eV": {"+2": 0.99, "+1": 0.73, "0": 0.97, "-1": 1.84, "-2": 3.38}, "formation_energy_with_fermi_level_in_mid_gap_eV": 0.97, "growth_for_these_energies": {"favours_the_defect": "most", "chemical_potentials_from_elements_at_0_K_eV": {"Cr": -1.15, "W": -0.34}, "in_equilibrium_with": ["the phases into which the crystal would decompose, in its place", "elemental Te", "solid WTe₂ from the Materials Project", "solid Cr₅Te₈ from the Materials Project"]}, "unpaired_electrons": {"+1": 1, "0": 0, "-1": 1}, "capture_of_a_carrier": {"charge_before": 1, "captures": "electron", "zero_phonon_line_eV": 0.86, "relaxation_energy_eV": 0.18, "mean_phonon_energy_meV": 18, "huang_rhys_factor": 10.0, "classical_barrier_to_nonradiative_capture_eV": 0.64, "emission_peak_if_radiative_eV": 0.68, "emission_width_at_300_K_eV": 0.23}}, "ground_state": {"method": "r²SCAN+rVV10", "program": "our DFT code", "energy_above_hull_meV_per_atom": 50, "magnetic_order": "none"}, "notes_on_the_results": {"notes": ["Aligned by the mean electrostatic potential, HSE06's valence-band top lies 0.15 eV below r²SCAN+rVV10's, and its conduction-band bottom 0.14 eV above r²SCAN+rVV10's, whose gap is 0.80 eV with the supercell's settings. These values leave out spin–orbit coupling, which narrows the ground state's gap by 0.24 eV. Unless it is said below, a deep level stays put while those edges move, so its depth changes by that edge's shift.", "At a charge of +1, with one unpaired electron and 61% of the atoms' spin on one Cr, it has 6 Te at 2.61 to 2.67 Å, where W had 6 Te at 2.70 Å. At a charge of 0, it has 6 Te at 2.61 Å, where W had 6 Te at 2.70 Å. At a charge of −1, with one unpaired electron and 64% of the atoms' spin on one Cr, it has 6 Te at 2.61 to 2.64 Å, where W had 6 Te at 2.70 Å.", "These energies put the crystal 50 meV per atom above its competing phases of other formulas, so it is taken as level with them, which narrows the chemical potentials' range or fixes them.", "At a charge of +1 the defect can capture an electron from the conduction-band bottom, which frees 0.86 eV. The atoms then move, by 3.0 amu^½ Å in mass-weighted distance, and give 0.18 eV to phonons, so the emission peaks at 0.68 eV. By the forces that set off that motion, the phonons' mean energy is 18 meV, and so the Huang–Rhys factor is 10. That makes the band 0.13 eV wide at half its height in the cold, and 0.23 eV at 300 K. The two states' parabolas cross 0.64 eV up, which is the classical barrier to capture without light. Any error in HSE06's gap passes into these energies. Stiff modes rule the phonons' mean energy, so the Huang–Rhys factor is a lower bound. This isn't the light of a transition within Cr's own d or f shells, which wasn't calculated. In our tests in GaN, this method's emission peaks were 0.15 to 0.9 eV too low.", "Where Cr has a partly filled d or f shell, its levels are less sure, since r²SCAN misplaces such a shell. At a charge of +2 a state with two unpaired electrons lay lowest in PBEsol, but had some of its charge in a band. So the one that was kept, with no unpaired electrons, may be an excited state, and that charge more stable than it seems. At a charge of −2 a state with two unpaired electrons lay lowest in PBEsol, but had some of its charge in a band. So the one that was kept, with no unpaired electrons, may be an excited state, and that charge more stable than it seems.", "At a charge of −2, where it isn't stable, the last carriers may be the band's own, which only so small a cell holds near the defect. Only the nearest neighbours are listed, so longer bonds may be left out."]}, "run_times": {"this_property": ["Our DFT code, r²SCAN single point, 2 runs (9 atoms): 12 s (98 k-points) and 16 s (242 k-points) on 4 vCPUs (AMD EPYC).", "Our DFT code, r²SCAN single point with band energies, 2 runs (9 atoms, 98 k-points): 12 s (bands at 6 k-points) and 16 s (bands at 39 k-points) on 4 vCPUs (AMD EPYC).", "Our DFT code, HSE06 single point with band energies (9 atoms, 128 k-points, bands at 3 k-points): 1.8 min on 16 vCPUs (AMD EPYC).", "Our DFT code, r²SCAN single point with band energies (9 atoms, 162 k-points, bands at 4 k-points): 12 s on 4 vCPUs (AMD EPYC).", "Our DFT code, r²SCAN DFPT Γ-point phonons, permittivity and Born charges with their ground state (9 atoms, 242 k-points, further k-points of its own for the field's response): 75 s on 16 vCPUs (AMD EPYC).", "pydefect, finite-size charge corrections, 28 runs: 2 to 4 s each on 4 vCPUs (AMD EPYC), summing to 81 s.", "Its runs, timed or not, include those on the perfect crystal, and any on an element, but not those behind its hull of competing phases."]}}